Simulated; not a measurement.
{"formula": "Cu3Ag", "space_group": "P4/mmm", "property": "dilute substitutional solute", "of": {"solute": "Sn"}, "method": {"name": "r²SCAN supercell, relaxed in a fixed cell and corrected for its strain", "program": "dft", "known_error": "In pure non-magnetic metals, plain r²SCAN missed 22 measured heats of solution by 0.13 eV on average and up to 0.5, 32 changes of volume by 0.6 Å³ and up to 3.8, with transition metals' the worst, and 18 bindings with a vacancy by 0.07 eV and up to 0.2, and all three heats at saturation were 0.3 to 0.7 eV too high; no compound was checked."}, "notes": ["One atom of Sn took the place of one of Ag or Cu in a supercell of 64 atoms that repeats every 10.4 Å, and the atoms were relaxed in the fixed cell. Each of three unlike sites was calculated.", "An element's sites are numbered in the order in which the structure lists them."], "caution": "The crystal's structure or ground state is in some doubt; see the notes after the results.", "values": {"replaces": "Ag", "heat_of_solution_from_its_element_eV": 0.01, "chemical_potential_of_the_replaced_atom_for_that_heat_from_its_element_eV": 0.0, "heat_of_solution_at_saturation_eV": 0.01, "change_of_volume_Å3_per_solute_atom": 4.7}, "structure": {"cell": {"a": 2.718, "c": 7.01}, "sites": [["Cu", "1a", 0, 0, 0], ["Cu", "2h", 0.5, 0.5, 0.2245], ["Ag", "1b", 0, 0, 0.5]], "relaxed_in": "r²SCAN", "starting_structure": "a calculated one from the Open Quantum Materials Database"}, "ground_state": {"method": "r²SCAN", "program": "dft", "energy_above_hull_meV_per_atom": 80, "magnetic_order": "none"}, "notes_on_the_results": {"notes": ["Its heat of solution on Ag is 0.01 eV, counted from grey Sn (space group Fd-3m). By these energies the host lies above a mixture of other phases, and so can't grow in equilibrium. The conditions that those would set stand in for its growth, with a chemical potential, counted from the element at 0 K, of 0.00 eV for Ag. The heat would be 0.19 eV on Cu1 and 0.23 eV on Cu2. None of the compounds of Sn that were calculated would form first in that growth, so the heat at saturation is the same. With little or no cost even then, it may dissolve far beyond the dilute limit, or form a compound that isn't listed. The host lies 80 meV per atom above its competing phases of other formulas, and is taken as level with them for the chemical potentials, which is a convention: setting them by the host and some of those phases could move a heat by many times that much. r²SCAN puts grey tin about 0.1 eV too low beside the metal, which raises a heat that is counted from it.", "With the Sn on Ag, relaxing moves the nearest atoms: 4 Ag by 0.03 Å outwards; 8 Cu by 0.02 Å outwards. The Sn stays on the site, and as nearest neighbours has 8 Cu at 2.74 Å and 4 Ag at 2.75 Å. By the cell's stress and the host's bulk modulus, each atom of Sn would swell the crystal by 4.7 Å³, or 36% of a mean atom's volume. This state has no moments, and no run started with one on the solute.", "On Cu1 the Sn would change the volume by +10.7 Å³, and has 12 Cu at 2.61 to 2.83 Å. On Cu2 it would change the volume by +10.9 Å³, and has 9 Cu at 2.59 to 2.89 Å and 4 Ag at 2.82 Å.", "No site between the atoms was calculated. Each cell was relaxed again after the Sn had been pushed 0.3 Å off its place, so that no symmetry could hold it. That gained no more than 0.02 eV. A lower form may still have been missed. Zero-point motion and the entropy of vibrations are left out.", "The remaining notes are on the crystal's structure and ground state.", "Another structure of this formula, one from OQMD in space group P4/nmm, lies 22 meV per atom below the crystal."]}, "run_times": {"this_property": ["Choice of a supercell: 3 s on 16 vCPUs (AMD EPYC).", "r²SCAN single point, 3 runs (4 atoms, 3,072 k-points): 13 to 14 s each on 4 vCPUs (Intel Xeon), summing to 41 s.", "r²SCAN single point, 6 runs (64 atoms): from 38 s (3×3×3 k-mesh, spin-polarised) to 3.6 min (192 k-points) on 16 vCPUs, summing to 11 min.", "r²SCAN relaxation in a fixed cell, 9 runs (64 atoms, 3×3×3 k-mesh): from 18 s to 3.8 min (both of those: 4 steps) on 16 vCPUs, summing to 12 min.", "Together these used 6.2 vCPU-hours.", "Its runs, timed or not, include those on the perfect crystal, but not any shared ones behind its elements' energies and its competing phases."]}}